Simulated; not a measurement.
{"formula": "RbOsV2O8", "space_group": "P-1", "property": "effective masses", "method": {"name": "r²SCAN without spin–orbit coupling or phonons, as the bare bands' conductivity masses, averaged over each edge's carriers at 300 K", "program": "The DFT code and BoltzTraP2 26.3.1", "known_error": "We have no test on magnets or on bands as narrow as its holes', whose masses depend strongly on the functional, and whose real carriers often hop as small polarons."}, "notes": ["A carrier's mass is the harmonic mean over directions.", "The distance to the next band is the least at one k-point, among the states within 0.1 eV of the edge.", "Spin–orbit coupling on its heavy atoms can change the masses markedly.", "The moments are held in their order, which a real crystal may have lost at 300 K. Another order, even of nearly the same energy, can halve or double a heavy mass.", "Values are capped at 50 mₑ. A heavier mass is only rough, and the interpolation's noise can make it far too light.", "The remaining notes are on the crystal's structure and ground state.", "The crystal's structure is within 0.1 Å of space group C2/m.", "The magnetic orders were compared without spin–orbit coupling, which is strong on Os, and can change which is lowest.", "r²SCAN can choose the wrong magnetic order, or give one to a crystal that really has none."], "caution": "Some of these results are doubtful; see the notes after them.", "structure": {"cell": {"a": 5.257, "b": 5.269, "c": 8.04, "alpha": 86.67, "beta": 86.69, "gamma": 64.24}, "sites": [["Rb", "1a", 0, 0, 0], ["Os", "1b", 0, 0, 0.5], ["V", "2i", 0.3665, 0.3686, 0.3026], ["O", "2i", 0.2119, 0.2138, 0.4441], ["O", "2i", 0.2195, 0.7343, 0.3329], ["O", "2i", 0.2665, 0.7885, 0.6683], ["O", "2i", 0.3175, 0.3234, 0.1123]], "relaxed_in": "r²SCAN", "starting_structure": "a calculated one from the Alexandria database"}, "values": {"electron_mass_mₑ": 1.7, "electron_masses_by_direction_mₑ": {"at 7° from b": 0.63, "at 7° from the normal to the bc plane": 5.4, "normal to the ab plane": "over 50"}, "electron_density_of_states_mass_mₑ": 3.8, "effective_density_of_conduction_states_at_300_K_per_cm3": 1.8e+20, "distance_to_the_next_conduction_band_of_its_spin_eV": 0.27, "hole_mass_mₑ": 4.6, "hole_masses_by_direction_mₑ": {"at 15° from the normal to the ac plane": 2.0, "at 14° from a": 6.8, "normal to the ab plane": "over 50"}, "hole_density_of_states_mass_mₑ": 6.4, "effective_density_of_valence_states_at_300_K_per_cm3": 4e+20, "distance_to_the_next_valence_band_of_its_spin_eV": 0.02}, "ground_state": {"method": "r²SCAN", "program": "dft", "energy_above_hull_meV_per_atom": 4, "magnetic_order": "antiferromagnetic"}, "notes_on_the_results": {"notes": ["Electrons: 0.63 mₑ at 7° from b, 5.44 at 7° from the normal to the bc plane and 1100 normal to the ab plane, with a harmonic mean of 1.69. Their density-of-states mass, with all bands and valleys, is 3.77 mₑ. At the edge's own wavevector, the next band of its spin lies 0.37 eV higher. Among the states within 0.1 eV of the edge, that vertical distance falls to about 0.27 eV.", "Holes: 1.98 mₑ at 15° from the normal to the ac plane, 6.76 at 14° from a and 190 normal to the ab plane, with a harmonic mean of 4.56. Their density-of-states mass, with all bands and valleys, is 6.38 mₑ. At the edge's own wavevector, the next band of its spin lies 0.10 eV lower. Among the states within 0.1 eV of the edge, that vertical distance falls to about 0.02 eV.", "The gap of these bands, 0.84 eV, is well under HSE06's, 1.97, so their edges may be other states than the real ones, or have other shapes.", "The magnetic cell is twice as large as the crystal's primitive cell. That folds the bands, so the next band can be the same one, brought from another wavevector.", "The remaining notes are on the crystal's structure and ground state.", "The crystal's relaxation began in space group P-3m1 with 12 atoms in the primitive cell, and didn't keep that symmetry.", "Without a U, the gap in r²SCAN of a compound with moments on an open d shell can be several times too narrow."]}, "run_times": {"this_property": ["r²SCAN single point with band energies, 5 runs (24 atoms, 120 k-points, spin-polarised): from 72 s (bands at 320 k-points) to 3.6 min (bands at 265 k-points) on 16 vCPUs (Intel Xeon), summing to 9.2 min.", "BoltzTraP2, band interpolation and Boltzmann transport (24 atoms, 10 bands, 611 irreducible k-points): 11 s on 4 vCPUs (Intel Xeon).", "Together these used 2.5 vCPU-hours."]}}